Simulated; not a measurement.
{"formula": "La3Ni2Cu4", "space_group": "C2/m", "property": "Bader charges", "method": {"name": "r²SCAN, with Bader's analysis of the density", "program": "our DFT code", "known_error": "In our tests on over 100 crystals, our DFT code's and VASP's mean charges of an element differed by 0.01 e in the median, and by about 0.3 e at most, in perchlorates, where our DFT code's match a calculation with all the electrons."}, "notes": ["A Bader charge is not an oxidation state: in a salt it's usually smaller, and in an alloy it also counts how the atoms share the space.", "Our own script averages the atoms' charges, and gives any maximum of the density on a bond between two like atoms of a non-metal or metalloid to those atoms.", "Electrons between the atoms, as in an electride, count as an atom's unless the density has a maximum there."], "structure": {"cell": {"a": 10.82, "b": 4.172, "c": 8.325, "beta": 105.95}, "sites": [["La", "2a", 0, 0, 0], ["La", "4i", 0.3278, 0, 0.3392], ["Ni", "4i", 0.3909, 0, 0.7249], ["Cu", "4i", 0.0503, 0, 0.384], ["Cu", "4i", 0.2796, 0, 0.9414]], "relaxed_in": "r²SCAN", "starting_structure": "a calculated one from the Alexandria database"}, "values": {"mean_charges_e": {"La": 1.42, "Ni": -0.82, "Cu": -0.66}, "mean_basin_volumes_Å3": {"La": 22.4, "Ni": 19.2, "Cu": 18.8}}, "ground_state": {"method": "r²SCAN", "program": "our DFT code", "energy_above_hull_meV_per_atom": 10, "magnetic_order": "none"}, "run_times": {"this_property": ["Our DFT code, r²SCAN single point with Bader charges (9 atoms, 480 k-points): 21 s on 16 vCPUs (AMD EPYC)."]}}